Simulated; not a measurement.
{"formula": "Pt2Si", "space_group": "P-62m", "property": "barrier to an atom's migration", "of": {"atom": "Pt", "mechanism": "vacancy", "path": "the easiest"}, "method": {"name": "a search for hops in the learned potential PET-MAD, which gave no path to be calculated in r²SCAN", "program": "UPET 0.3.1 and ASE 3.30", "known_error": "For vacancies in eight pure metals in our tests, plain r²SCAN missed measured barriers by 0.12 eV on average."}, "notes": ["Within one search, any second potential only recalculates the energies, with no atom moved, and its figures aren't given here.", "The values leave out spin–orbit coupling.", "The remaining notes are on the crystal's structure and ground state.", "A real form can lie above another if it is made at high pressure or temperature. DFT can also misrank two forms, as r²SCAN puts rutile above anatase, and hcp Co above bcc."], "structure": {"cell": {"a": 6.473, "c": 3.612}, "sites": [["Pt", "3f", 0.3814, 0, 0], ["Pt", "3g", 0.7238, 0, 0.5], ["Si", "1a", 0, 0, 0], ["Si", "2d", "1/3", "2/3", 0.5]], "relaxed_in": "r²SCAN", "starting_structure": "a calculated one from the Materials Project"}, "values": {"barrier_eV": null}, "ground_state": {"method": "r²SCAN", "program": "dft", "energy_above_hull_meV_per_atom": 122, "magnetic_order": "none"}, "notes_on_the_results": {"notes": ["No barrier is given, since the perfect crystal is unstable in the learned potential PET-MAD: relaxed from small random shifts, its atoms end up to 0.8 Å from their sites, and its energy falls by 23 meV per atom, which is too far for the search to follow hops between those sites. That rests on structures that the potential relaxed and DFT didn't.", "The remaining notes are on the crystal's structure and ground state.", "The crystal lies 122 meV per atom above another structure of this formula, a measured one (COD 1539010) in space group I4/mmm."]}, "run_times": {"this_property": ["The learned potential PET-MAD, relaxations and nudged elastic bands for a vacancy's hops, unfinished (53 atoms): 18 s on 16 vCPUs (Intel Xeon)."]}}